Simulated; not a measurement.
{"reaction": "InF3(NCMe) → InF3 + MeCN", "what": "Loss of NCMe from (acetonitrile)trifluoroindium as a neutral molecule, in the gas", "ligands": {"NCMe": "acetonitrile"}, "about": "Each species is calculated as one uncharged molecule in vacuum, in its lowest form found, whatever its form in a real solid, liquid or vapour. Molecules are chosen to fill series, and some have never been made.", "series": ["Loss of NCMe from MF3(NCMe) as a neutral molecule, in the gas", "Loss of L from InF3L as a neutral molecule, in the gas", "Loss of NCMe from In(NCMe)Z3 as a neutral molecule, in the gas"], "method": {"program": "The DFT code, in Gaussian basis sets, with all electrons and scalar relativity (X2C).", "structures": "Shapes, conformers and spins were searched with the learned potential OrbMol-v2. The lowest few of each spin were then relaxed in PBE0-D3(BJ), which also gave the harmonic vibrations. That used x2c-TZVPPall on C and H, and the energies' basis on other atoms.", "energies": "Single points on those structures, each with a search for lower electronic states, in x2c-TZVPPall (quadruple zeta from K on) with added diffuse functions, and with no counterpoise correction. Open shells are unrestricted, and so is a singlet where that lowers it. Each species has the spin that is lowest in ωB97M-V, which is the main method. ωB97M(2) is a double hybrid.", "CCSD(T)": "On restricted Hartree–Fock orbitals, in x2c-TZVPPall, plus MP2's change on going to x2c-QZVPPall with added diffuse functions. Hf to Hg instead have cc-pwCVTZ-PP and cc-pwCVQZ-PP, with core potentials. The valence is correlated, with any shells just under it, and the rest is frozen. It isn't extrapolated to a complete basis.", "thermal_terms": "An ideal gas at 1 bar, of rigid rotors with PBE0-D3(BJ)'s unscaled harmonic vibrations. The entropy of modes under about 100 cm⁻¹ is damped by Grimme's formula. Only one conformer counts, so entropies and free energies of floppy molecules are rough. All the methods share these terms, and the spin–orbit shift.", "charges_and_bond_orders": "Intrinsic charges and spin populations come from the DFT code's own form of intrinsic atomic orbitals, and bond orders are Wiberg–Mayer indices in similar orbitals.", "spin_orbit_coupling": "Its shift is that of self-consistent two-component PBE0, in a triple-zeta basis with spin–orbit core potentials on heavy atoms. A light degenerate radical has its first-order lowering instead, and a free F, Cl or Br atom has its hydride's shift plus that lowering (an atom's from the DFT code's built-in PBE atom)."}, "check_against_measurements": "On 25 measured binding enthalpies of neutral ligands (mostly CO on transition metals, and amines and ethers on group 13), ωB97M-V is off by a mean of 13 kJ/mol (12%), and misses the marks that were set beforehand. Its changes between like molecules are 52% off, and 23 of the 27 clear ones have the right sign. The other methods' mean errors are PBE0-D3(BJ) 14% (a miss), r²SCAN-D4 17% (a miss), ωB97M(2) 27% (a miss), CCSD(T) 9.9% on 18. CCSD(T)'s leaves out 2 cases with a free Cu atom or opposed spins, withheld by a rule made after this check showed that such values can be far off.", "check_of_the_search": "Of 139 random reactions that were searched again, with 2.5 times the effort and other random starts, 0 of 263 species and 2 of 32 saddles came out over 4 kJ/mol lower. The largest fall in a barrier was 41 kJ/mol (13%). The reaction enthalpies moved by a mean of 0.1 kJ/mol (0.04%). That leaves out 1 whose repeat hadn't ended.", "products_less_reactants": {"enthalpy_at_298_K_kJ_per_mol": {"ωB97M-V": 105.8, "PBE0-D3(BJ)": 104.0, "r²SCAN-D4": 106.6, "ωB97M(2)": 107.1, "CCSD(T)": 107.5}, "agreement": "The 5 values agree on its sign. They span 4 kJ/mol, or 3% of ωB97M-V's.", "its_parts_kJ_per_mol": {"ωB97M-V electronic energy": 111.3, "spin–orbit shift": -0.1, "PBE0-D3(BJ) zero-point energy": -3.6, "heating to 298 K": -1.9}, "PBE0-D3(BJ)_entropy_at_298_K_J_per_mol_K": 125, "ωB97M-V_Gibbs_energy_at_1_bar_kJ_per_mol": {"298 K": 69, "500 K": 41, "700 K": 13}, "D3(BJ)_dispersion's_part_of_PBE0's_value_kJ_per_mol": 5.3}, "the_broken_bond_in_PBE0-D3(BJ)": {"ligand": "NCMe", "distances_Å": {"In–N": 2.263}, "bond_order": 0.38, "relaxed_force_constant_N_per_m": 91, "ligand's_intrinsic_charge_e": 0.24, "ligand's_Bader_charge_e": 0.11, "electronic_energy_to_part_the_unrelaxed_fragments_kJ_per_mol": 123, "their_relaxation_afterwards_kJ_per_mol": {"the rest": -13, "the ligand": -1}}, "ceilings_on_the_rate": {"method": "A rough ceiling, as no path was searched: the equilibrium constant, times the rate at which the two products would rejoin if every collision of hard spheres 5 Å across did so, and at most kT/h. A barrier to rejoining, a change of spin or the need to line up makes the real rate lower, perhaps by powers of ten. It's the forward rate alone, in the high-pressure limit, so a small molecule at a reactor's pressure can be far slower, and a surface far faster. The rates aren't checked against measurements, and an error of 10 kJ/mol changes one 8-fold at 300 °C. The methods share their entropies, whose error can be tenfold too, and isn't in the spread.", "200 °C": {"log10_of_the_rate_per_s": {"ωB97M-V": 4.9, "PBE0-D3(BJ)": 5.1, "r²SCAN-D4": 4.8, "ωB97M(2)": 4.8, "CCSD(T)": 4.7}, "spread_across_methods_in_powers_of_ten": 0.4, "in_ωB97M-V": {"set_by": "the products' parting", "ΔH_kJ_per_mol": 103, "log10_of_the_prefactor_of_exp(−ΔH/RT)_per_s": 16.3}}, "300 °C": {"log10_of_the_rate_per_s": {"ωB97M-V": 7.0, "PBE0-D3(BJ)": 7.2, "r²SCAN-D4": 6.9, "ωB97M(2)": 6.9, "CCSD(T)": 6.8}, "spread_across_methods_in_powers_of_ten": 0.3, "in_ωB97M-V": {"set_by": "the products' parting", "ΔH_kJ_per_mol": 101, "log10_of_the_prefactor_of_exp(−ΔH/RT)_per_s": 16.2}}, "400 °C": {"log10_of_the_rate_per_s": {"ωB97M-V": 8.4, "PBE0-D3(BJ)": 8.6, "r²SCAN-D4": 8.4, "ωB97M(2)": 8.3, "CCSD(T)": 8.3}, "spread_across_methods_in_powers_of_ten": 0.3, "in_ωB97M-V": {"set_by": "the products' parting", "ΔH_kJ_per_mol": 100, "log10_of_the_prefactor_of_exp(−ΔH/RT)_per_s": 16.2}}}, "species": [{"species": "InF3(NCMe)", "name": "(acetonitrile)trifluoroindium", "formula": "C2H3F3InN", "spin": "singlet", "starts_relaxed": {"by the learned potential": 40, "by DFT, until clearly higher": 1}, "in_PBE0-D3(BJ)": {"bonds_to_the_centre": [{"ligand": "F", "count": 3, "distances_Å": {"In–F": 1.942}, "bond_order": 0.61, "relaxed_force_constant_N_per_m": 335, "ligand's_intrinsic_charge_e": -0.62}, {"ligand": "NCMe", "count": 1, "distances_Å": {"In–N": 2.263}, "bond_order": 0.38, "relaxed_force_constant_N_per_m": 91, "ligand's_intrinsic_charge_e": 0.24}], "angles_degrees": {"F–In–F": [118], "F–In–N": [99]}, "centre's_charge_e": {"intrinsic": 1.62, "Bader": 2.08}, "dipole_moment_D": 9.73, "highest_filled_level_eV": -9.81, "orbital_gap_eV": 8.37, "zero_point_energy_kJ_per_mol": 136.3, "entropy_at_298_K_J_per_mol_K": 426, "strongest_harmonic_infrared_bands_[cm⁻¹,km/mol]": [[148, 130], [220, 31], [603, 209], [1453, 29], [2442, 131]], "atoms_Å": "In 0.000 0.000 0.000; F 1.400 1.153 -0.695; F -0.191 -0.134 1.928; F -1.593 -0.242 -1.084; C 2.113 -4.277 -0.853; C 1.484 -3.007 -0.594; N 0.986 -2.000 -0.389; H 2.227 -4.824 0.083; H 3.093 -4.113 -1.300; H 1.493 -4.856 -1.539"}}, {"species": "InF3", "name": "indium trifluoride", "formula": "F3In", "spin": "singlet", "starts_relaxed": {"by the learned potential": 16, "by DFT, until clearly higher": 3}, "in_PBE0-D3(BJ)": {"bonds_to_the_centre": [{"ligand": "F", "count": 3, "distances_Å": {"In–F": 1.919}, "bond_order": 0.68, "relaxed_force_constant_N_per_m": 374, "ligand's_intrinsic_charge_e": -0.58}], "angles_degrees": {"F–In–F": [120]}, "centre's_charge_e": {"intrinsic": 1.74, "Bader": 2.08}, "dipole_moment_D": 0.02, "highest_filled_level_eV": -11.18, "orbital_gap_eV": 7.74, "zero_point_energy_kJ_per_mol": 13.5, "entropy_at_298_K_J_per_mol_K": 309, "strongest_harmonic_infrared_bands_[cm⁻¹,km/mol]": [[123, 62], [143, 54], [636, 203]], "atoms_Å": "In 0.000 0.000 0.000; F 0.510 -1.172 -1.431; F -0.026 1.899 -0.272; F -0.483 -0.725 1.710"}}, {"species": "MeCN", "name": "acetonitrile", "formula": "C2H3N", "smiles": "CC#N", "spin": "singlet"}], "run_times": ["search over shapes, conformers and spins, with the learned potential OrbMol-v2, 3 runs (4 to 10 atoms): 12 to 32 s each on 4 vCPUs (AMD EPYC).", "PBE0-D3(BJ) relaxations and vibrations, in the DFT code, 3 runs (4 to 10 atoms): 22 to 173 s each on 4 vCPUs (AMD EPYC).", "single points in four functionals, with PBE0's charges and bond orders, in the DFT code, 3 runs (4 to 10 atoms): 14 to 108 s each on 4 vCPUs (AMD EPYC).", "PBE0 single points without and with spin–orbit coupling, in the DFT code, 3 runs (4 to 10 atoms): 4 to 13 s each on 4 vCPUs (AMD EPYC).", "CCSD(T) in a triple-zeta basis, and MP2 in a quadruple-zeta one, in the DFT code (10 atoms): 78 s on 16 vCPUs (Intel Xeon).", "CCSD(T) in a triple-zeta basis, and MP2 in a quadruple-zeta one, in the DFT code (4 atoms): 13 s on 8 vCPUs (AMD EPYC).", "CCSD(T) in a triple-zeta basis, and MP2 in a quadruple-zeta one, in the DFT code (6 atoms): 6 s on 4 vCPUs (AMD EPYC).", "PBE0-D3(BJ) single points of the two unrelaxed fragments, in the DFT code (4 atoms): 12 s on 4 vCPUs (AMD EPYC)."]}